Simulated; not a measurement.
{"formula": "AgMgGaSe3", "space_group": "Cm", "property": "point defect", "of": {"defect": "Ag vacancy"}, "method": {"name": "DD-RSH-CAM supercell at one k-point, with the atoms held where r²SCAN+rVV10 left them after a search in PBEsol, and corrected for its size", "program": "VASP 6.6.1, with our DFT code for the band gap and the permittivities, and pydefect 0.10.1 for the correction", "known_error": "This sort of defect wasn't checked systematically, but donors' levels deeper than 0.1 eV were 0.4 eV from measured ones on average, and anion vacancies' 0.2 eV."}, "notes": ["Charges from +1 to −1 were calculated, in a supercell of 48 atoms whose images lie 10.1 Å apart. There, at one mean-value k-point, away from Γ, VASP relaxed seven defect structures with PBEsol, and then, with r²SCAN+rVV10, the best at each charge that the defect held. A relaxation stops, often at its first step in the second functional, once it is predicted to gain under 4 meV more in the first or 8 meV in the second, and that gain is counted. One that runs out of steps may have up to 50 meV left. The size correction (after Kumagai and Oba) uses a static permittivity of 8.3 to 9.9 by axis.", "The remaining notes are on the crystal's structure and ground state.", "r²SCAN+rVV10 puts Cu's and Ag's filled d levels too high, so such a compound's gap is typically 0.6 to 1.1 eV too narrow, and can close."], "caution": "Some of these results are doubtful; see the notes after them.", "values": {"host_band_gap_eV": 1.86, "stable_charges": [1, 0, -1], "further_charges_may_be_stable": true, "transition_levels": [{"charges": "+1/0", "above_valence_band_eV": 0.2, "below_conduction_band_eV": 1.66}, {"charges": "0/-1", "above_valence_band_eV": 0.37, "below_conduction_band_eV": 1.49}]}, "structure": {"cell": {"a": 13.7, "b": 4.051, "c": 6.013, "beta": 115.65}, "sites": [["Ag", "2a", 0, 0, 0], ["Mg", "2a", 0.3271, 0, 0.3167], ["Ga", "2a", 0.6588, 0, 0.6695], ["Se", "2a", 0.1665, 0, 0.4377], ["Se", "2a", 0.4977, 0, 0.7179], ["Se", "2a", 0.8182, 0, 0.0538]], "relaxed_in": "r²SCAN+rVV10", "starting_structure": "a calculated one, made by putting other elements into a structure from the Materials Project or the Crystallography Open Database and relaxing it with the learned potential PET-OMat"}, "ground_state": {"method": "r²SCAN+rVV10", "program": "our DFT code", "energy_above_hull_meV_per_atom": 37, "magnetic_order": "none"}, "notes_on_the_results": {"notes": ["VASP then ran DD-RSH-CAM on three of the defect's structures and on the perfect cell, with the atoms held. Those are the states that were stable in r²SCAN or might become so, and the hybrid hasn't tested any other charge. The valence-band top is the perfect cell's highest level, moved by r²SCAN's step from its k-point to the true top, and the gap of 1.9 eV is DD-RSH-CAM's by our DFT code. DD-RSH-CAM's share of exact exchange falls from 100% at short range to 16% at long range, which is the inverse of the crystal's electronic permittivity, and is half way between at 0.4 Å.", "As the Fermi level rises through the gap, the defect's charge goes from +1 to 0, then −1. (+1/0) lies 0.20 eV above the valence-band top and 1.66 eV below the conduction-band bottom. (0/−1) lies 0.37 eV above the valence-band top and 1.49 eV below the conduction-band bottom.", "Counting from the valence-band top, the study from r²SCAN+rVV10's energies, in HSE06's gap of 1.3 eV, has (0/−1) at 0.22 eV. That puts (0/−1) 1.08 eV below HSE06's conduction-band bottom. That study's energy at a charge of 0 isn't plain r²SCAN's, whose self-interaction tends to spread a carrier. The trapped hole's energy is taken from its orbital, as calculated in the same structure without that carrier.", "At a charge of −1, its 4 nearest Se (at first 2.64 Å away) move about 0.2 Å inwards. At a charge of 0, with one unpaired electron and 69% of the atoms' spin on two Se, its 4 nearest Se (at first 2.64 Å away) move about 0.25 Å inwards. At a charge of +1, its 4 nearest Se (at first 2.64 Å away) move by 0.2 to 0.6 Å inwards, and two Se have formed a bond of 2.44 Å.", "No starting structure put a second hole into the first one's distortion, so a state with two may lie lower than any here, which would deepen its level or add one.", "The charge 0 is stable by only 0.08 eV, which is within this method's error, so it may not be stable at all."]}, "run_times": {"this_property": ["Our DFT code, r²SCAN DFPT permittivity and Born charges with their ground state (6 atoms, 144 k-points, further k-points of its own for the field's response): 74 s on 4 vCPUs (AMD EPYC).", "Our DFT code, RPA@r²SCAN dielectric matrix at one q-point with its ground state (6 atoms, 6 k-points, 627 empty bands, 150 eV screening cutoff): 20 s on 16 vCPUs (AMD EPYC).", "Our DFT code, DD-RSH-CAM single point (6 atoms, 135 k-points): 1.8 min on 16 vCPUs (Intel Xeon 6975P-C).", "Our DFT code, DD-RSH-CAM's screened stand-in single point with band energies (6 atoms, 135 k-points, bands at 1 k-point): 2.1 min on 16 vCPUs (AMD EPYC).", "Our DFT code, r²SCAN single point, 2 runs (6 atoms): 11 s (64 k-points) and 38 s (243 k-points) on 4 vCPUs (Intel Xeon).", "Our DFT code, r²SCAN single point with band energies, 3 runs (6 atoms): from 9 s (135 k-points, bands at 4 k-points) to 66 s (144 k-points, bands at 283 k-points) on 4 vCPUs, summing to 85 s.", "Our DFT code, HSE06 single point with band energies (6 atoms, 135 k-points, bands at 2 k-points): 62 s on 16 vCPUs (AMD EPYC).", "Our DFT code, r²SCAN DFPT Γ-point phonons, permittivity and Born charges with their ground state (6 atoms, 144 k-points, further k-points of its own for the field's response): 1.7 min on 4 vCPUs (AMD EPYC 9R45).", "pydefect, finite-size charge corrections, 14 runs: 2 to 3 s each on 4 vCPUs, summing to 35 s.", "Its runs, timed or not, include those on the perfect crystal, and the semilocal search for the defect's structures."]}}